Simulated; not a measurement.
{"material": "amorphous SiO₂/largely crystalline HfO₂ with an oxide layer of 50% Ba and 50% Bi", "family": "dipole layers between amorphous silica and largely crystalline hafnia", "design": {"dopant": "Ba", "codopant": "Bi", "share": 50}, "added_cations_1e14_per_cm2": {"Ba": 3.63, "Bi": 3.63}, "method": "Learned potentials made this structure. NEP89 quenched the two films, and PET-MAD relaxed them, and then, with every mass set to 25 u, melted the middle of the stack at 5000 K, held it at 3200 K for 4.5 ps, cooled it to 1400 K in 9 ps and then to 100 K, and relaxed it. r²SCAN at 500 eV (PAW, Γ point, dipole correction) then relaxed it for up to 12 steps, towards 0.12 eV/Å. Atoms tagged 0 stayed where the potentials put them, and those tagged 2 moved as one body. The undoped stacks' and crystalline oxides' values were calculated beforehand in the DFT code, with the same PAW files. A threshold shift is the vacuum step of a blank, which is the same stack with a layer of HfO₂, less this stack's.", "check_against_measurements": "This method missed its check: for six elements, differences between mean shifts were 0.32 V off, where 0.25 was allowed and predicting no change gives 0.44. That supports a large change's direction, and not its size. The other quantities are unchecked. No measured shift was compared for Ba. No measured shift was compared for Bi.", "limits": "There is no silicon channel, gate metal or fixed charge, and the layer was put at the interface by hand. The potentials have no explicit long-range electrostatics. PET-MAD's energies favour large dipoles more than r²SCAN's do, so it probably exaggerates differences between layers. The slab's free faces can set its gap. The melt's height is fixed by an assumed volume for each oxide, which the added thickness mostly repeats.", "note": "This is one small glass. Its step scatters from glass to glass by 0.6 to 1.2 V, depending on the layer, so only the mean of many is a prediction. A state's shares are as the DFT code divides it among the atoms, and another division would give other shares.", "zero_of_the_shifts": "The blank only adds HfO₂ to HfO₂, which should shift nothing, yet its vacuum step lies 0.26 ± 0.05 V from that of the stack with no layer, for an unknown cause. So the zero of these shifts is unsure by about that much, and those from the blank were mostly more negative than the measured ones.", "threshold_shift_of_all_cells_V": {"mean": -1.156, "standard_error": 0.077, "cells": 127, "mean_from_the_stack_with_no_layer": -0.893}, "r2SCAN": {"vacuum_step_hafnia_less_silica_eV": -0.342, "slab_gap_eV": 3.188, "highest_filled_state_shares": {"Si": 0.01, "O": 0.83, "Hf": 0.01, "Bi": 0.14, "Ba": 0.01}, "lowest_empty_state_shares": {"Si": 0.02, "O": 0.42, "Hf": 0.01, "Bi": 0.48, "Ba": 0.07}, "threshold_shift_V": -1.138, "largest_force_left_eV_per_angstrom": 0.095, "dopants": {"Ba": {"effective_coordination_number": 5.22, "oxygen_bond_angstrom": 2.688, "share_of_its_oxygens_on_Si": 0.57, "share_of_its_oxygens_on_Hf": 0.48}, "Bi": {"effective_coordination_number": 3.68, "oxygen_bond_angstrom": 2.212, "share_of_its_oxygens_on_Si": 0.6, "share_of_its_oxygens_on_Hf": 0.4}}, "Si_O_Si_bridges": 40, "oxygens_on_one_Si": 16, "O_O_bonds": 0}, "structure_from_the_learned_potentials": {"cell_angstrom": [10.5, 10.5, 30.0], "elements": "Si O Si O O O O O O Si O O Si O O O Si O O O Si O O O Si O O O O O Si O Si Si Si Si Si Si O O O O O Si Si O O O Si O O Si O Si Si O O Si O Si O O O O Si O O O O O Si O O Hf O O O O O O O O Hf Hf O Hf O O Hf O O O O O O O O O Hf Hf Hf Hf Hf Hf Hf O Hf O O O O O Hf Hf Hf Hf O O O Hf O O O Hf O O O Hf O O O O O Hf Hf O O O O Hf O Hf O O Bi O O O Ba Bi O O O O Bi Ba Ba O O Bi Ba O", "tags": "001010011000010001111111000001010000111000110110110101100110010001101110211221221112112121212112221212111221111211212211222211222212122112121221111111111111111111", "positions_angstrom": [[4.132, 8.754, 6.055], [2.688, 8.373, 5.353], [10.468, 0.267, 12.465], [7.721, 10.191, 6.416], [9.913, 9.624, 11.355], [3.812, 10.216, 6.663], [1.936, 1.716, 6.173], [3.754, 2.973, 10.352], [6.304, 7.519, 14.365], [5.612, 3.394, 6.767], [0.353, 2.418, 8.263], [10.269, 0.332, 6.769], [8.254, 7.881, 8.59], [9.274, 3.088, 10.382], [8.756, 3.938, 8.025], [3.432, 5.638, 8.473], [9.342, 2.672, 8.856], [2.917, 0.348, 10.917], [2.102, 6.554, 12.33], [6.228, 3.562, 11.116], [3.508, 7.366, 11.84], [6.28, 2.326, 14.274], [5.683, 2.862, 16.668], [1.255, 6.184, 9.893], [0.407, 1.832, 6.725], [3.043, 1.366, 8.442], [9.001, 9.326, 8.573], [4.945, 4.82, 6.343], [0.233, 7.231, 5.674], [3.522, 3.043, 15.308], [9.237, 6.753, 6.113], [3.31, 7.723, 10.228], [8.638, 3.799, 6.398], [2.546, 6.866, 9.098], [3.883, 5.871, 6.918], [1.753, 7.31, 6.2], [0.833, 6.048, 11.443], [6.877, 3.249, 15.607], [5.315, 1.259, 9.873], [9.83, 2.774, 5.897], [2.514, 5.866, 6.023], [5.71, 3.415, 8.371], [0.44, 1.661, 16.27], [2.938, 10.344, 12.488], [7.04, 8.724, 6.197], [7.928, 8.334, 12.566], [1.382, 10.184, 13.007], [8.46, 1.379, 8.378], [5.423, 2.944, 9.912], [0.554, 4.468, 11.853], [4.424, 7.41, 6.943], [9.08, 8.228, 11.459], [5.634, 8.903, 5.393], [9.409, 7.238, 17.535], [10.008, 3.172, 11.83], [9.16, 6.843, 7.736], [8.917, 5.226, 5.685], [3.662, 1.359, 9.92], [8.223, 7.599, 10.181], [3.354, 1.25, 6.874], [6.888, 8.104, 7.718], [8.837, 3.306, 12.905], [7.098, 3.296, 6.101], [4.581, 2.198, 6.362], [8.854, 0.055, 7.528], [3.723, 0.986, 13.304], [4.39, 6.028, 15.852], [1.863, 7.658, 7.82], [6.422, 10.212, 13.718], [4.642, 6.308, 12.13], [7.198, 8.81, 13.994], [8.114, 7.74, 5.45], [9.21, 1.544, 24.593], [6.749, 4.621, 19.441], [0.111, 5.077, 20.594], [6.401, 1.542, 24.643], [9.211, 5.046, 24.59], [0.162, 8.521, 20.478], [1.471, 3.293, 22.831], [3.966, 8.543, 24.594], [8.655, 10.359, 18.958], [0.184, 1.467, 20.482], [4.088, 10.047, 20.381], [0.005, 10.291, 24.22], [10.094, 8.644, 17.111], [4.021, 3.363, 20.532], [3.961, 1.549, 24.589], [5.235, 5.146, 20.629], [7.838, 1.544, 23.12], [0.278, 3.473, 18.591], [4.002, 6.792, 22.634], [8.275, 2.646, 16.091], [9.217, 8.545, 24.593], [8.32, 7.389, 18.826], [3.247, 1.483, 20.828], [3.958, 5.046, 24.594], [6.4, 5.042, 24.644], [3.996, 3.3, 22.634], [6.429, 6.532, 16.175], [5.255, 6.793, 24.22], [9.518, 6.9, 20.505], [2.59, 5.044, 23.118], [9.646, 3.215, 20.438], [3.987, 6.8, 20.526], [6.864, 8.929, 18.935], [6.721, 3.294, 22.83], [0.008, 6.793, 24.215], [6.832, 4.745, 15.042], [8.301, 8.934, 15.132], [8.136, 1.578, 20.962], [6.869, 0.213, 17.434], [9.247, 3.292, 22.636], [1.546, 5.089, 18.988], [3.937, 4.373, 16.815], [7.838, 5.044, 23.119], [7.17, 1.441, 19.057], [9.25, 10.292, 22.636], [1.151, 5.044, 24.641], [8.06, 5.176, 20.894], [9.645, 10.196, 20.664], [1.151, 1.542, 24.647], [6.407, 8.545, 24.645], [6.724, 10.292, 22.828], [5.25, 3.294, 24.218], [6.048, 8.1, 17.334], [2.709, 4.97, 20.942], [6.726, 6.795, 22.833], [5.258, 10.292, 24.218], [1.474, 10.294, 22.831], [4.001, 10.29, 22.637], [2.999, 6.549, 18.84], [9.251, 6.795, 22.633], [1.981, 4.927, 16.913], [2.593, 8.544, 23.12], [2.587, 1.544, 23.12], [3.412, 9.952, 18.575], [3.201, 3.605, 18.711], [1.477, 6.795, 22.826], [2.93, 8.501, 21.061], [0.001, 3.292, 24.22], [0.04, 6.428, 18.417], [7.843, 8.544, 23.121], [1.158, 8.542, 24.643], [5.914, 5.252, 17.788], [7.394, 1.391, 12.651], [9.23, 0.499, 13.463], [10.028, 6.939, 11.83], [8.088, 8.603, 21.006], [1.713, 1.272, 18.404], [10.301, 3.572, 16.402], [8.223, 3.25, 18.947], [3.556, 8.831, 12.574], [5.337, 8.17, 20.044], [8.522, 6.403, 16.487], [4.663, 1.228, 15.303], [3.49, 3.989, 12.852], [7.117, 5.585, 12.528], [5.762, 2.842, 19.653], [5.989, 0.094, 19.945], [8.955, 10.451, 16.404], [2.949, 7.97, 16.845], [0.362, 1.769, 11.885]]}, "structure_after_r2SCAN": {"cell_angstrom": [10.5, 10.5, 30.0], "elements": "Si O Si O O O O O O Si O O Si O O O Si O O O Si O O O Si O O O O O Si O Si Si Si Si Si Si O O O O O Si Si O O O Si O O Si O Si Si O O Si O Si O O O O Si O O O O O Si O O Hf O O O O O O O O Hf Hf O Hf O O Hf O O O O O O O O O Hf Hf Hf Hf Hf Hf Hf O Hf O O O O O Hf Hf Hf Hf O O O Hf O O O Hf O O O Hf O O O O O Hf Hf O O O O Hf O Hf O O Bi O O O Ba Bi O O O O Bi Ba Ba O O Bi Ba O", "tags": "001010011000010001111111000001010000111000110110110101100110010001101110211221221112112121212112221212111221111211212211222211222212122112121221111111111111111111", "positions_angstrom": [[4.132, 8.754, 6.055], [2.688, 8.373, 5.353], [10.569, 0.154, 12.39], [7.721, 10.191, 6.416], [10.044, 9.482, 11.303], [3.812, 10.216, 6.663], [1.936, 1.716, 6.173], [3.813, 2.903, 10.367], [6.425, 7.356, 14.294], [5.612, 3.394, 6.767], [0.353, 2.418, 8.263], [10.269, 0.332, 6.769], [8.254, 7.881, 8.59], [9.306, 3.096, 10.374], [8.756, 3.938, 8.025], [3.432, 5.638, 8.473], [9.342, 2.672, 8.856], [3.007, 0.253, 10.874], [2.199, 6.454, 12.289], [6.303, 3.461, 11.099], [3.592, 7.292, 11.798], [6.473, 2.134, 14.25], [5.873, 2.68, 16.623], [1.282, 6.14, 9.876], [0.407, 1.832, 6.725], [3.043, 1.366, 8.442], [9.001, 9.326, 8.573], [4.945, 4.82, 6.343], [0.233, 7.231, 5.674], [3.727, 2.897, 15.261], [9.237, 6.753, 6.113], [3.336, 7.71, 10.206], [8.638, 3.799, 6.398], [2.546, 6.866, 9.098], [3.883, 5.871, 6.918], [1.753, 7.31, 6.2], [0.914, 5.936, 11.434], [7.062, 3.083, 15.554], [5.359, 1.205, 9.789], [9.83, 2.774, 5.897], [2.514, 5.866, 6.023], [5.71, 3.415, 8.371], [0.703, 1.544, 16.144], [3.051, 10.261, 12.451], [7.04, 8.724, 6.197], [8.044, 8.232, 12.544], [1.49, 10.128, 12.955], [8.46, 1.379, 8.378], [5.468, 2.884, 9.901], [0.659, 4.354, 11.83], [4.424, 7.41, 6.943], [9.181, 8.111, 11.439], [5.634, 8.903, 5.393], [9.59, 7.041, 17.442], [10.09, 3.072, 11.801], [9.16, 6.843, 7.736], [8.917, 5.226, 5.685], [3.711, 1.306, 9.901], [8.288, 7.538, 10.16], [3.354, 1.25, 6.874], [6.888, 8.104, 7.718], [8.947, 3.163, 12.902], [7.098, 3.296, 6.101], [4.581, 2.198, 6.362], [8.854, 0.055, 7.528], [3.862, 0.88, 13.263], [4.539, 5.873, 15.762], [1.863, 7.658, 7.82], [6.509, 10.062, 13.658], [4.753, 6.249, 12.022], [7.293, 8.674, 13.964], [8.114, 7.74, 5.45], [9.437, 1.376, 24.498], [6.957, 4.47, 19.348], [0.326, 4.921, 20.521], [6.628, 1.373, 24.548], [9.438, 4.878, 24.496], [0.365, 8.359, 20.361], [1.698, 3.124, 22.736], [4.194, 8.374, 24.499], [8.857, 10.186, 18.849], [0.381, 1.302, 20.369], [4.291, 9.884, 20.297], [0.232, 10.122, 24.125], [10.272, 8.438, 16.981], [4.246, 3.203, 20.449], [4.188, 1.38, 24.494], [5.458, 4.984, 20.539], [8.066, 1.375, 23.025], [0.474, 3.317, 18.505], [4.229, 6.623, 22.539], [8.467, 2.517, 16.046], [9.444, 8.376, 24.499], [8.512, 7.216, 18.73], [3.465, 1.318, 20.732], [4.185, 4.878, 24.5], [6.627, 4.874, 24.549], [4.223, 3.131, 22.539], [6.58, 6.374, 16.108], [5.482, 6.624, 24.125], [9.725, 6.74, 20.418], [2.817, 4.876, 23.023], [9.84, 3.056, 20.347], [4.205, 6.638, 20.442], [7.056, 8.77, 18.845], [6.948, 3.125, 22.736], [0.235, 6.625, 24.12], [6.956, 4.57, 14.966], [8.381, 8.804, 15.111], [8.344, 1.41, 20.846], [7.078, 0.042, 17.329], [9.474, 3.123, 22.542], [1.748, 4.917, 18.936], [4.13, 4.231, 16.765], [8.065, 4.875, 23.025], [7.367, 1.29, 18.955], [9.477, 10.123, 22.541], [1.379, 4.875, 24.546], [8.28, 5.001, 20.797], [9.848, 10.032, 20.566], [1.378, 1.374, 24.552], [6.634, 8.376, 24.55], [6.952, 10.124, 22.733], [5.478, 3.125, 24.123], [6.209, 7.916, 17.273], [2.929, 4.806, 20.854], [6.953, 6.626, 22.738], [5.485, 10.123, 24.123], [1.702, 10.125, 22.737], [4.228, 10.121, 22.542], [3.213, 6.358, 18.751], [9.478, 6.626, 22.539], [2.163, 4.752, 16.834], [2.821, 8.376, 23.025], [2.814, 1.375, 23.026], [3.601, 9.793, 18.495], [3.396, 3.438, 18.639], [1.704, 6.626, 22.731], [3.144, 8.327, 20.959], [0.228, 3.123, 24.125], [0.231, 6.245, 18.318], [8.07, 8.375, 23.026], [1.385, 8.373, 24.548], [6.073, 5.08, 17.696], [7.514, 1.225, 12.618], [9.345, 0.357, 13.412], [10.089, 6.797, 11.817], [8.304, 8.44, 20.901], [1.942, 1.145, 18.306], [10.519, 3.434, 16.314], [8.424, 3.099, 18.851], [3.641, 8.739, 12.556], [5.547, 8.009, 19.961], [8.686, 6.205, 16.404], [4.83, 1.07, 15.28], [3.688, 3.945, 12.901], [7.246, 5.473, 12.477], [5.976, 2.692, 19.564], [6.186, -0.059, 19.829], [9.158, 10.288, 16.353], [3.029, 7.82, 16.817], [0.398, 1.645, 11.752]]}, "run_times": ["melt and quench of 2 cells with the learned potential PET-MAD, 64 runs (162 atoms): 2,281 to 5,493 s each on 4 vCPUs (AMD EPYC, Intel Xeon).", "r²SCAN relaxation, 128 runs (162 atoms): 98 to 1,058 s each on 16 vCPUs (AMD EPYC, Intel Xeon).", "HSE06 single point, 4 runs (162 atoms): 398 to 1,083 s each on 16 vCPUs (AMD EPYC, Intel Xeon)."]}